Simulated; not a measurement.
{"formula": "CuFeV2O7", "space_group": "C2", "property": "surface energy and band edges", "of": {"face": "(0 0 1)", "termination": "half a plane of CuFe, with O at 0.77 Å beneath it as cut"}, "method": {"name": "r²SCAN+U (U = 2.5 eV on Fe and 1 eV on V) on a slab, with HSE06 for the band edges that are marked so", "program": "dft"}, "notes": ["The cut leaves half of one plane on each side, and a face that ends in a whole plane can have very different values.", "The cut breaks 10.8 Fe–O (1.95 to 2.07 Å) and 7.2 Cu–O (2.02 to 2.07 Å) bonds per nm², for the two new faces together.", "With a U, the d or f electrons at a face may have several states, and no other was sought.", "The slab is bare and stoichiometric. A learned potential (PET-OMat) chose its cut and starting positions, from which r²SCAN+U relaxed it, with its middle held.", "The remaining notes are on the crystal's structure and ground state.", "r²SCAN binds monovalent Cu in oxides too weakly against divalent Cu and the metal, by about 0.1 eV for each Cu atom in our test against measurement. So it makes Cu₂O unstable against CuO and Cu, though the real one is stable.", "In our tests on oxides, the gap in r²SCAN with a U missed measured ones by 0.5 eV on average, and was about as often too wide as too narrow.", "r²SCAN+U can choose the wrong magnetic order, or give one to a crystal that really has none."], "caution": "Some of these results are doubtful; see the notes after them.", "structure": {"cell": {"a": 6.806, "b": 8.171, "c": 4.951, "beta": 105.97}, "sites": [["Cu", "2a", 0, 0, 0], ["Fe", "2a", 0, 0.3726, 0], ["V", "4c", 0.2161, 0.7196, 0.4058], ["O", "2b", 0, 0.7921, 0.5], ["O", "4c", 0.0966, 0.1917, 0.2797], ["O", "4c", 0.158, 0.5353, 0.2584], ["O", "4c", 0.2493, 0.8609, 0.1612]], "relaxed_in": "r²SCAN+U (U = 2.5 eV on Fe and 1 eV on V)", "starting_structure": "a calculated one from the Open Quantum Materials Database", "slab": {"atoms": 110, "thickness_A": 23.8, "surface_cell": {"a": 6.81, "b": 8.17, "gamma": 90.0}}}, "values": {"surface_energy_J_per_m2": null, "ionisation_energy_eV": null, "electron_affinity_eV": null}, "ground_state": {"method": "r²SCAN+U", "program": "dft", "energy_above_hull_meV_per_atom": 12, "magnetic_order": "antiferromagnetic"}, "notes_on_the_results": {"notes": ["The slab, or the cell that it's set against, may not have kept the crystal's state of spins and orbitals, since the slab has under a quarter of that cell's gap. So its figures are unreliable, and none is given as a value."], "on_the_method": {"known_error": "None applies, since it gives no value."}}, "run_times": {"this_property": ["The learned potential PET-OMat, first guess at the structure, which DFT may not use (22 atoms): 13 s on 4 vCPUs (AMD EPYC).", "The learned potential PET-OMat, screening and relaxations of candidate slabs, 4 runs: from 2.7 min (at most 96 atoms, 1 face) to 9.1 min (at most 200 atoms, 5 faces) on 16 vCPUs (AMD EPYC), summing to 23 min.", "r²SCAN+U single point, 20 runs (spin-polarised): from 26 s (22 atoms, 140 k-points) to 34 min (110 atoms, 20 k-points, cell with vacuum) on 16 vCPUs, summing to 2.7 h.", "r²SCAN+U single point, 3 runs (110 atoms, 54 k-points, spin-polarised, cell with vacuum): 14 to 21 min each on 32 vCPUs (Intel Xeon), summing to 48 min.", "r²SCAN+U relaxation in a fixed cell, 9 runs (spin-polarised, cell with vacuum): from 2.1 min (44 atoms, 12 k-points, 5 steps) to 17 min (66 atoms, 24 k-points, 7 steps) on 16 vCPUs, summing to 73 min.", "r²SCAN+U relaxation in a fixed cell, 2 runs (110 atoms, 24 k-points, spin-polarised, cell with vacuum): 15 min (10 steps) and 17 min (9 steps) on 32 vCPUs (Intel Xeon).", "HSE06 single point with band energies (22 atoms, 36 k-points, bands at 5 k-points, spin-polarised): 52 s on 16 vCPUs (Intel Xeon).", "r²SCAN+U single point with band energies (22 atoms, 36 k-points, bands at 1 k-point, spin-polarised): 28 s on 4 vCPUs (Intel Xeon).", "r²SCAN+U single point with band energies, 2 runs (spin-polarised): 27 s (22 atoms, 75 k-points, bands at 1 k-point) and 33 min (110 atoms, 20 k-points, bands at 20 k-points, cell with vacuum) on 16 vCPUs (Intel Xeon).", "r²SCAN+U single point with band energies (110 atoms, 54 k-points, bands at 17 k-points, spin-polarised, cell with vacuum): 24 min on 32 vCPUs (Intel Xeon).", "HSE06 single point, 4 runs (spin-polarised, cell with vacuum): from 11 min (44 atoms, 12 k-points) to 17 min (66 atoms, 8 k-points) on 16 vCPUs (Intel Xeon), summing to 57 min.", "Together these used 150 vCPU-hours.", "These runs were for 4 cuts of its faces together."]}}